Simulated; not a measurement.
{"step": "Ru(CH3)Cp(CO)2* + H* → Ru(CH3)(CO)2* + CpH*", "covered_by": "H*, 16 in the cell, or 10.1 a nm²", "abbreviations": {"CpH": "cyclopentadiene, C5H6", "Cp": "cyclopentadienyl, C5H5"}, "face": "Ru(0001)", "about": "Part of a network of reactions for the thermal atomic layer deposition of Ru on itself. The slab was cut from the crystal at rev-vdW-DF2's lattice (a = 2.711, c = 4.276 Å), and is 6.4 Å thick, with its lowest 50% of atoms held. In rev-vdW-DF2's tests of this slab with Cl, CO and an adatom, a finer k-mesh than the energies' moved an energy of adsorption by up to 0.01 eV (0.5%), a wider cell (where the site was the same) by 0.01 eV (0.6%), and more held layers by 0.07 eV (3.3%), where the percentages are of those energies' mean size.", "method": "Plane-wave PAW DFT in our DFT code. rev-vdW-DF2 made the structures and vibrations, from starts that learned potentials proposed, and r²SCAN+rVV10, optB88-vdW and RPBE are single points on those structures. optB88-vdW is close kin to rev-vdW-DF2, so their agreement shows little. RPBE has no dispersion, so it binds large fragments too weakly, to the slab and to each other. A star marks what is adsorbed. Energies are electronic, with no zero-point energy unless they say so. PET-MAD ran with D3 dispersion. The slab is Ru100, with its lowest 50 atoms held, in a cell of 1.59 nm² by 27.5 Å, with a dipole correction. Its k-mesh is 2×2 shifted for structures and 3×3 shifted for energies, which are extrapolated from a Gaussian smearing of 0.2 eV. Each energy had a search for lower electronic states. rev-vdW-DF2's also tested for a magnet, and the other methods have spin only where it found one. In a bond or a structure the slab's atoms are marked (s) and the layer's (l), and z is from the slab's highest atom under the layer alone. Atoms count as bonded within 1.22 times the sum of their covalent radii plus 0.1 Å, and hollows of different stacking aren't told apart. Wavenumbers are with the slab held still, so by the reduced mass the stretch of a bond to one of its atoms is too low, by up to about half where that atom is much the lighter. The layer is held still too, so the stretch of a heavy atom's bond to one of its light atoms can be several times too low. The layer's copies are spectators, and whatever the equation names is added to them. Every structure has that same count, which stay whole on the slab but are arranged anew, and its energy is taken against the layer alone, as its own search arranged it, which needn't be the lowest way. What is added can squeeze the spectators into the rest of a small cell, which can cost more than on a wide face at this coverage. Only a metal atom that is added, bare or in a complex, may bond to spectators, and not if one of its ligands is their like. Any other bond to one counts as another species, and so as another step. Whether such a layer would form, or last at a process's temperature, isn't tested here. Each reactant and product is at its lowest found, in a cell of its own with the whole layer. But Ru(CH3)Cp(CO)2* was sought by landing the free molecule, so a lower form may lie behind a barrier. A path may pass through such a form, and the values still count from the given one.", "the_layer_alone_in_rev-vdW-DF2": {"copies_by_their_bonds": {"H to 3 Ru": 16}}, "search": "The learned potential PET-MAD began 64 scans, tried tops in 48 further arrangements of the spectators, and refined the lowest. DFT tried 2 of its lowest paths, and a lower one may exist. Moves between sites, of the spectators too, are taken to be faster than the step.", "known_errors": ["Against 15 barriers of small molecules on Ru, Rh, Ir and NiAl, derived from measurements (three are those of functionals that match molecular beams, one of them RPBE), the mean absolute error was 0.41 eV (46% of the mean size) in rev-vdW-DF2, 0.50 (55%) in r²SCAN+rVV10, 0.35 (39%) in optB88-vdW and 0.16 (18%) in RPBE. On average rev-vdW-DF2 put the 7 from the gas 0.56 eV (77%) too low, the 5 splittings on the surface 0.29 eV (31%) too low and the 3 recombinations 0.28 eV (22%) too high. In rev-vdW-DF2, 29 differences between them of over 0.2 eV (0.87 on average) were 58% off, and 86% had the right sign. So rev-vdW-DF2 missed our pass mark (0.2 eV and 25%, with differences under 50% off and 85% right in sign). RPBE met it. Trends between faces are barely tested. No measured case had a halogen, a precursor or a large ligand, or was on Mo or a silicide.", "In all 26 whole reactions that were checked against tabulated enthalpies (of metal halides, carbonyls and RuO₄), all four methods put the way from the gaseous precursor to the film too far uphill, by a mean 1.6 to 1.9 eV a molecule (47% to 57% of the mean size). Their spread doesn't show this error, and how it's shared among the steps is unknown.", "That check is of clean faces. Among spectators only two values were checked, water's binding among O on Ru and CO's barrier to burning among O on Rh (with 0.44 of a layer, against the measured 0.5), and the mean absolute error was 0.18 eV (20% of the mean size) in rev-vdW-DF2, 0.33 (37%) in r²SCAN+rVV10, 0.18 (21%) in optB88-vdW and 0.27 (30%) in RPBE. These are too few for a pass.", "A lower arrangement may exist. A fragment that is no step's reactant has seldom had such a start.", "Of 161 random states and tops on covered faces, a search twice as long from another seed found one lower by over 0.1 eV for 29 (18%), by 1.12 eV at most, and only a higher one for 25. It found one for 1 of the 2 that had none.", "In 14 random cases with no spin in the narrower cells, VASP's r²SCAN+rVV10 gave the saddles' heights over their two ends within 0.008 eV of this program's on average (1.0% of their mean size), and 0.04 eV at worst."], "outcome": "On the lowest proposed path DFT couldn't converge this step's saddle, so the barrier is only an estimate, which may be too high or too low. The top is no stationary point: DFT relaxed it with its reacting coordinates held where PET-MAD's path was highest, and with springs on any other bond within the adsorbate that was about to part. ", "in_rev-vdW-DF2": {"apart": {"Ru(CH3)Cp(CO)2*": "Ru to 3 Ru; C to 3 Ru (×2); O to 1 Ru (×2)", "H*": "H to 3 Ru"}, "at_the_top": {"bonds_to_the_slab_Å": {"Ru1–Ru(s)": [2.52, 2.73, 2.76], "C16–Ru(s)": [2.09, 2.3, 2.42], "O17–Ru(s)": [2.27], "C18–Ru(s)": [2.08, 2.35], "O19–Ru(s)": [2.39], "H20–Ru(s)": [1.96]}, "own_bonds_Å": {"Ru1–C2": 2.13, "C6–C8": 1.41, "C8–C10": 1.4, "Ru1–C12": 2.24, "C10–C12": 1.44, "C6–C14": 1.42, "C12–C14": 1.48, "Ru1–C16": 1.96, "C16–O17": 1.24, "Ru1–C18": 1.99, "C18–O19": 1.22}, "bader_charge_e": -0.81, "bader_charges_e": {"Ru1": 0.61, "C2": -0.24, "C6": -0.03, "C8": -0.03, "C10": -0.04, "C12": -0.17, "C14": -0.08, "C16": 0.47, "O17": -1.07, "C18": 0.57, "O19": -1.08}, "work_function_eV": {"the_layer_alone": 5.28, "with_it": 4.96}, "wavenumbers_cm-1": "963i 59i 37 65 73 91 113 132 152 168 176 191 199 215 241 268 296 322 377 411 417 448 484 529 532 552 630 659 704 745 771 789 804 814 852 903 958 996 1043 1054 1066 1104 1156 1213 1273 1345 1386 1405 1413 1432 1488 1555 2928 2961 3021 3052 3090 3115 3133 3139", "to_the_nearest_spectators_Å": ["H7–H(l) 2.21", "O17–H(l) 2.49", "C8–H(l) 2.54"]}}, "notes": ["Some of the clean face's values are from a cell of another width.", "The clean face's top is no saddle."], "doubts": ["Some of these results are doubtful; see the notes after them."], "notes_on_the_results": {"doubts": ["On PET-MAD 16 of 112 starts of Ru(CH3)Cp(CO)2* on the clean face broke up, so it may split as it lands. Its state is only the lowest that stayed whole."]}, "run_times": ["a search for a fragment's layers with the learned potential PET-MAD (138 atoms): 2,236 s on 16 vCPUs (AMD EPYC).", "anneals by molecular dynamics, and relaxations with a learned potential, and not DFT (116 atoms): 110 s on one shared H100.", "relaxations with a learned potential, and not DFT (116 atoms): 1 s on one shared H100.", "rev-vdW-DF2 relaxation of a slab in our DFT code, 5 runs (116 atoms): 65 to 169 s each on 16 vCPUs (AMD EPYC, Intel Xeon).", "rev-vdW-DF2 single point on a slab in our DFT code, with a search for lower electronic states, 4 runs (116 to 136 atoms): 39 to 1,214 s each on 16 vCPUs (AMD EPYC).", "a search for a fragment's poses with the learned potential PET-MAD (119 atoms): 1,992 s on 16 vCPUs (Intel Xeon).", "a search for a step's saddles with the learned potential PET-MAD, 2 runs (120 to 136 atoms): 6,271 to 6,542 s each on 16 vCPUs (AMD EPYC, Intel Xeon).", "a search for a fragment's poses among spectators with the learned potential PET-MAD (135 atoms): 1,352 s on 16 vCPUs (Intel Xeon).", "rev-vdW-DF2 search for a saddle and its ends in our DFT code, with the learned potential PET-MAD choosing the steps (136 atoms): 10,152 s on 16 vCPUs (Intel Xeon).", "r²SCAN+rVV10 single point on a slab in our DFT code, with a search for lower electronic states, 2 runs (116 to 136 atoms): 326 to 382 s each on 16 vCPUs (AMD EPYC).", "optB88-vdW single point on a slab in our DFT code, with a search for lower electronic states, 2 runs (116 to 136 atoms): 128 to 485 s each on 16 vCPUs (AMD EPYC, Intel Xeon).", "RPBE single point on a slab in our DFT code, with a search for lower electronic states, 2 runs (116 to 136 atoms): 71 to 92 s each on 16 vCPUs (AMD EPYC).", "rev-vdW-DF2 force constants of an adsorbate by finite differences in our DFT code, 4 runs (136 atoms): 1,592 to 3,592 s each on 16 vCPUs (AMD EPYC, Intel Xeon)."]}